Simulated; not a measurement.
{"step": "CH3CC* → CH2CC* + H*", "face": "CoAl(110)", "about": "Part of a network of reactions for the thermal atomic layer deposition of CoAl on itself. The slab was cut from the crystal at rev-vdW-DF2's lattice (a = 2.839 Å), and is 6.2 Å thick, with its lowest 50% of atoms held and Al and Co outermost. It's the face that NiAl and RhAl have lowest in rev-vdW-DF2, and its surface energy is 5% above that of CoAl's own lowest, (210), at the middle of the film's range of chemical potentials. In rev-vdW-DF2's tests of this slab with Cl, CO and an adatom, a finer k-mesh than the energies' moved an energy of adsorption by up to 0.02 eV (0.8%), a wider cell (where the site was the same) by 0.006 eV (0.3%), and more held layers by 0.04 eV (1.9%), where the percentages are of those energies' mean size. The clean slab has no moment in rev-vdW-DF2, but r²SCAN+rVV10 has a magnetic state that is 41 meV an atom lower, which isn't used.", "method": "Plane-wave PAW DFT in our DFT code. rev-vdW-DF2 made the structures and vibrations, from starts that learned potentials proposed, and r²SCAN+rVV10, optB88-vdW and RPBE are single points on those structures. optB88-vdW is close kin to rev-vdW-DF2, so their agreement shows little, and RPBE has no dispersion, so it binds large fragments too weakly. A star marks what is adsorbed. Each fragment is alone in its cell on a clean face, where a film that grows is crowded and rough. Energies are electronic, with no zero-point energy unless they say so. The slab is Al32Co32, with its lowest 32 atoms held, in a cell of 0.91 nm² by 22.5 Å, with a dipole correction. Its k-mesh is 2×2 shifted for structures and 3×3 shifted for energies, which are extrapolated from a Gaussian smearing of 0.2 eV. Each energy had a search for lower electronic states. rev-vdW-DF2's also tested for a magnet, and the other methods have spin only where it found one. Wavenumbers are with the slab held still, so by the reduced mass the stretch of a bond to one of its atoms is too low, by up to about half where that atom is much the lighter. Reactants and products are each at their lowest found, and apart, from runs that aren't among those timed here. Atoms count as bonded within 1.22 times the sum of their covalent radii plus 0.1 Å, and hollows of different stacking aren't told apart.", "search": "The learned potential PET-MAD began 18 scans and 40 guesses with the bonds half made, and refined the lowest, which it also tried at 24 other places. Another learned potential climbed from 32 copies of the lowest tops. DFT tried 2 of the lowest paths, and a lower one may exist. Moves between sites and conformers are taken to be faster than the step. One calculator jumped between all these structures, which is the likely cause of any warning on its trajectory's energy.", "known_errors": ["Against 15 barriers of small molecules on Ru, Rh, Ir and NiAl, derived from measurements (three are those of functionals that match molecular beams, one of them RPBE), the mean absolute error was 0.41 eV (46% of the mean size) in rev-vdW-DF2, 0.50 (55%) in r²SCAN+rVV10, 0.35 (39%) in optB88-vdW and 0.16 (18%) in RPBE. On average rev-vdW-DF2 put the 7 from the gas 0.56 eV (77%) too low, the 5 splittings on the surface 0.29 eV (31%) too low and the 3 recombinations 0.28 eV (22%) too high. In rev-vdW-DF2, 29 differences between them of over 0.2 eV (0.87 on average) were 58% off, and 86% had the right sign. So rev-vdW-DF2 missed our pass mark (0.2 eV and 25%, with differences under 50% off and 85% right in sign). RPBE met it. Trends between faces are barely tested. No measured case had a halogen, a precursor or a large ligand, or was on Mo or a silicide.", "A random 162 steps were searched again on PET-MAD alone, about three times as hard and from another seed. In rev-vdW-DF2 its top was over 0.1 eV lower (about 14% of a typical barrier) in 24, and that much higher in 11. Only 10 of the lower ones were converged saddles that lead to the products, and those were at most 0.5 eV lower.", "As a test of the program alone, VASP made r²SCAN+rVV10 single points on the same structures for 1099 steps of smaller fragments without spin. Its barriers differed from our DFT code's by a mean 0.004 eV (0.6% of their mean size), and by at most 0.03."], "outcome": "The top is a saddle that was converged on DFT's forces, with a negative curvature along its mode. DFT relaxations from its two sides gave the structures before and after it. Those could stop at 0.05 eV/Å, so either may be a shelf and no true minimum.", "top_above_the_reactants_eV": {"rev-vdW-DF2": 0.99, "r²SCAN+rVV10": 1.0, "optB88-vdW": 1.05, "RPBE": 1.15, "range": "0.16 eV, 15% of their mean size (0.06 eV without RPBE)"}, "reaction_energy_eV": {"rev-vdW-DF2": 0.12, "r²SCAN+rVV10": 0.1, "optB88-vdW": 0.16, "RPBE": 0.19, "range": "0.09 eV, 63% of their mean size (0.06 eV without RPBE)", "signs": "agree"}, "rates": {"about": "By transition-state theory, at kT/h over the highest in free energy of the top and the two sides, with no tunnelling, diffusion or count of equivalent paths. Where two fragments meet, a constant is per site, and is to be multiplied by both coverages. The adsorbate's atoms vibrate harmonically on a rigid slab, with imaginary modes and those under 50 cm⁻¹ raised to that, which understates the entropy of what is loosely bound.", "°C": [200, 300, 400], "forward": {"rev-vdW-DF2_zero_point_change_to_the_top_eV": -0.18, "rev-vdW-DF2_prefactor_over_the_top_at_300_°C_per_s": "1.0e+12", "log10_rate_constant_per_s": {"rev-vdW-DF2": [3.4, 4.9, 6.0], "r²SCAN+rVV10": [3.2, 4.8, 5.9], "optB88-vdW": [2.7, 4.4, 5.5], "RPBE": [1.6, 3.5, 4.8], "range": [1.8, 1.4, 1.2], "range_without_RPBE": [0.7, 0.5, 0.5]}}, "backward": {"rev-vdW-DF2_zero_point_change_to_the_top_eV": -0.03, "rev-vdW-DF2_prefactor_over_the_top_at_300_°C_per_s": "1.5e+12", "log10_rate_constant_per_s": {"rev-vdW-DF2": [3.2, 4.8, 5.9], "r²SCAN+rVV10": [2.9, 4.5, 5.7], "optB88-vdW": [3.1, 4.7, 5.8], "RPBE": [2.2, 3.9, 5.2], "range": [1.0, 0.9, 0.7], "range_without_RPBE": [0.3, 0.3, 0.2]}}}, "in_rev-vdW-DF2": {"apart": {"CH3CC*": "C to 1 Al and 2 Co; C to 1 Al and 1 Co", "CH2CC*": "C to 2 Al and 2 Co; C to 1 Co", "H*": "H to 2 Co"}, "along_the_path": {"before": {"eV_against_the_top_on_the_structures_mesh": -1.0, "parting_C3–H5_Å": 1.1, "bonded": "C to 1 Al and 2 Co; C to 1 Al and 1 Co"}, "top": {"eV_against_the_top_on_the_structures_mesh": 0.0, "parting_C3–H5_Å": 1.59, "bonded": "C to 1 Al and 2 Co; C to 1 Al and 1 Co; H to 1 Co"}, "after": {"eV_against_the_top_on_the_structures_mesh": -0.65, "parting_C3–H5_Å": 3.47, "bonded": "C to 2 Al and 2 Co; C to 1 Co; H to 1 Co"}}, "at_the_top": {"bonds_to_the_slab_Å": {"C1–Co(s)": [1.8, 2.01], "C1–Al(s)": [2.2], "C2–Co(s)": [2.01], "C2–Al(s)": [2.46], "H5–Co(s)": [1.73]}, "own_bonds_Å": {"C1–C2": 1.33, "C2–C3": 1.41, "C3–H4": 1.09, "C3–H6": 1.1}, "bader_charge_e": -1.16, "bader_charges_e": {"C1": -0.74, "C2": -0.33, "C3": -0.04, "H4": 0.05, "H5": -0.15, "H6": 0.06}, "work_function_eV": {"clean": 5.0, "with_it": 4.64}, "d_band_centre_of_the_bonded_atoms_when_clean_eV": -0.72, "largest_move_of_a_slab_atom_Å": 0.18, "wavenumbers_cm-1": "997i 139 205 282 340 375 441 460 533 850 890 1007 1026 1090 1416 1607 2997 3079", "structure_Å": "C1 0.00 0.00 1.16; C2 -0.24 -1.20 1.69; C3 0.39 -2.20 2.45; H4 -0.17 -3.10 2.73; H5 1.25 -2.89 1.30; H6 1.18 -1.91 3.15; Al(s) 1.41 -1.08 -0.13; Co(s) 0.39 1.21 -0.11; Co(s) -1.19 -1.05 -0.07; Co(s) 2.06 -3.40 -0.14"}}, "run_times": ["a search for a fragment's poses with the learned potential PET-MAD (70 atoms): 509 s on 16 vCPUs (AMD EPYC).", "a search for a step's saddles with the learned potential PET-MAD (70 atoms): 1,150 s on 16 vCPUs (AMD EPYC).", "rev-vdW-DF2 search for a saddle and its ends in our DFT code, with the learned potential PET-MAD choosing the steps (70 atoms): 631 s on 16 vCPUs (AMD EPYC).", "rev-vdW-DF2 relaxation of a slab in our DFT code (64 atoms): 17 s on 16 vCPUs (AMD EPYC).", "rev-vdW-DF2 single point on a slab in our DFT code, with a search for lower electronic states, 3 runs (64 to 70 atoms): 11 to 444 s each on 16 vCPUs (AMD EPYC).", "r²SCAN+rVV10 single point on a slab in our DFT code, with a search for lower electronic states, 2 runs (64 to 70 atoms): 62 to 99 s each on 16 vCPUs (AMD EPYC).", "optB88-vdW single point on a slab in our DFT code, with a search for lower electronic states, 2 runs (64 to 70 atoms): 23 to 35 s each on 16 vCPUs (AMD EPYC).", "RPBE single point on a slab in our DFT code, with a search for lower electronic states, 2 runs (64 to 70 atoms): 15 to 33 s each on 16 vCPUs (AMD EPYC).", "searches for saddles and their ends with a learned potential, and not DFT (70 atoms): 17 s on one shared H100.", "rev-vdW-DF2 force constants of an adsorbate by finite differences in our DFT code (70 atoms): 375 s on 16 vCPUs (AMD EPYC)."]}